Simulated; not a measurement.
{"formula": "Mg4Ta2O9", "space_group": "P-3c1", "property": "point defect", "of": {"defect": "Ni on Mg's site", "site": ["Mg", "4d", "1/3", "2/3", 0.3094]}, "method": {"name": "r²SCAN supercell at one k-point, searched from several starting structures in PBEsol, corrected for its size, and set against HSE06's band edges", "program": "VASP 6.6.1, with our DFT code for the band edges and the permittivity, and pydefect 0.10.1 for the correction", "known_error": "Twenty-nine levels of Ti to Cu, nearly all in tetrahedral semiconductors, were 0.2 eV from measured ones on average, but both in gaps of over 3.5 eV were 0.8 too high; formation energies were 0.5 eV off for Schottky and Frenkel pairs, nearly all in halides, and a like calculation of neutral oxygen vacancies was 0.8 eV off."}, "notes": ["The band edges are HSE06's, by our DFT code, 6.0 eV apart. Aligned by the mean electrostatic potential, HSE06's valence-band top lies 0.79 eV below r²SCAN's, and its conduction-band bottom 0.33 eV above r²SCAN's, whose gap is 4.83 eV with the supercell's settings. These values leave out spin–orbit coupling, which narrows the ground state's gap by 0.06 eV. Unless it is said below, a deep level stays put while those edges move, so its depth changes by that edge's shift.", "An electron that might trap itself beside it wasn't sought. Only the nearest neighbours are listed, so longer bonds may be left out. An element's sites are numbered in the order in which the structure lists them.", "The remaining notes are on the crystal's structure and ground state.", "In a wide-gap oxide of Ti, V, Nb, Ta, Mo or W, the gap in r²SCAN is typically 0 to 15% below the measured edge of absorption, by our tests."], "caution": "Some of these results are doubtful; see the notes after them.", "values": {"stable_charges": null, "transition_levels": null, "formation_energy_with_fermi_level_at_valence_band_top_eV": null, "formation_energy_with_fermi_level_in_mid_gap_eV": null}, "structure": {"cell": {"a": 5.156, "c": 14.03}, "sites": [["Mg", "4d", "1/3", "2/3", 0.0162], ["Mg", "4d", "1/3", "2/3", 0.3094], ["Ta", "4c", 0, 0, 0.1426], ["O", "6f", 0.2885, 0, 0.25], ["O", "12g", 0.0287, 0.3467, 0.9153]], "relaxed_in": "r²SCAN", "starting_structure": "a measured one from the Crystallography Open Database"}, "ground_state": {"method": "r²SCAN", "program": "our DFT code", "energy_above_hull_meV_per_atom": 0, "magnetic_order": "none"}, "notes_on_the_results": {"notes": ["Charges from +2 to −2 were calculated, in a supercell of 120 atoms whose images lie 10.3 Å apart. There, at one mean-value k-point, away from Γ, VASP relaxed 68 defect structures with PBEsol, and then, with r²SCAN, the best at each charge that the defect held. A relaxation stops, often at its first step in the second functional, once it is predicted to gain under 4 meV more in the first or 8 meV in the second, and that gain is counted. One that runs out of steps may have up to 50 meV left. The size correction (after Kumagai and Oba) uses a static permittivity of 11.4 to 12.9 by axis. Each of two sites of Mg had its own search through the charges. The numbers here are for the site Mg2, on which the defect costs least in PBEsol at a charge of 0.", "The defect's levels aren't settled, since at a charge of −1 and −2 a run didn't finish or didn't settle.", "The study goes on without counting those runs of the defect, so none of the numbers below is settled. As the Fermi level rises through the gap, the defect's charge goes from +2 to +1, then 0, then −1, then −2. (+2/+1) lies 1.34 eV above the valence-band top and 4.62 eV below the conduction-band bottom. (+1/0) lies 1.67 eV above the valence-band top and 4.29 eV below the conduction-band bottom. (0/−1) lies 5.28 eV above the valence-band top and 0.67 eV below the conduction-band bottom. (−1/−2) lies 5.86 eV above the valence-band top and 0.09 eV below the conduction-band bottom.", "At a charge of 0, with two unpaired electrons and 84% of the atoms' spin on one Ni, it has 6 O at 2.05 to 2.15 Å, where Mg had 6 O at 2.02 to 2.19 Å. At a charge of −1, with one unpaired electron and 84% of the atoms' spin on one Ni, it has 5 O at 2.01 to 2.27 Å, where Mg had 6 O at 2.02 to 2.19 Å (of which 1 O is now 2.49 Å away). At a charge of +1, with one unpaired electron and 75% of the atoms' spin on one Ni, it has 6 O at 1.94 to 2.14 Å, where Mg had 6 O at 2.02 to 2.19 Å. At a charge of +2, it has 6 O at 1.93 Å, where Mg had 6 O at 2.02 to 2.19 Å. At a charge of −2, it has 2 O at 1.80 to 1.88 Å, where Mg had 6 O at 2.02 to 2.19 Å (of which 4 O are now 2.45 to 3.23 Å away), and lies 1.0 Å off the site.", "Formation energy, not settled: 0.21 eV with the Fermi level in mid-gap (−2.79 eV at the valence-band top and −0.55 eV at the conduction-band bottom), under the conditions of growth that favour the defect most, with chemical potentials, counted from the elements at 0 K, of −1.24 eV for Ni and −4.97 eV for Mg, in equilibrium with solid MgTa₂O₆ (structure by analogy) and solid MgNi₃O₄ from our own calculations. Where the energy is below zero, the defect would form until it had moved the Fermi level.", "At a charge of +1 the defect can capture an electron from the conduction-band bottom, which frees 4.29 eV. Its luminescence isn't settled, since its levels aren't, so these numbers are only for information. The atoms then move, by 2.0 amu^½ Å in mass-weighted distance, and give 1.20 eV to phonons, so the emission peaks at 3.09 eV. Of that relaxation, 0.33 eV is the correction for the cell's size, mostly for the ions' polarisation beyond it. The motion and its forces are only those within the cell. By the forces that set off that motion, the phonons' mean energy is 69 meV, and so the Huang–Rhys factor is 17. That makes the band 0.68 eV wide at half its height in the cold, and 0.73 eV at 300 K. The two states' parabolas cross 2.0 eV up, which is the classical barrier to capture without light. Any error in HSE06's gap passes into these energies.", "At a charge of +2, −1 and −2 at least one starting structure didn't settle, or rearranged the whole cell, and is left out. Where Ni has a partly filled d or f shell, its levels are less sure, since r²SCAN misplaces such a shell. That near the conduction-band bottom, and at so high a charge, (−1/−2) may not lie in the gap at all, given the error of the correction for the cell's size.", "The levels on the other site are only for information, and are from r²SCAN's energies, counted from HSE06's valence-band top. On Mg1 it costs 0.03 eV more in mid-gap, and has (+2/+1) at 1.21 eV; (+1/0) at 1.42 eV; (0/−1) at 5.18 eV; (−1/−2) at 5.26 eV."]}, "run_times": {"this_property": ["Our DFT code, HSE06 single point with band energies (30 atoms, 36 k-points, bands at 3 k-points): 1.7 min on 16 vCPUs (AMD EPYC).", "Our DFT code, r²SCAN single point with band energies (30 atoms, 72 k-points, bands at 4 k-points): 19 s on 4 vCPUs (Intel Xeon 6975P-C).", "Our DFT code, r²SCAN DFPT Γ-point phonons, permittivity and Born charges with their ground state (30 atoms, 36 k-points, further k-points of its own for the field's response): 61 s on 16 vCPUs (AMD EPYC).", "pydefect, finite-size charge corrections, 62 runs: 2 to 4 s each on 4 vCPUs, summing to 2.5 min.", "Its runs, timed or not, include those on the perfect crystal, and any on an element, but not those behind its hull of competing phases."]}}